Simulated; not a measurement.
{"formula": "Sc2Pt2Ga", "space_group": "Immm", "property": "optical response and colour of a metal", "method": {"name": "r²SCAN", "program": "dft", "known_error": "In our tests on 21 metals, its reflectance near 633 nm missed the measured one by 4 percentage points in the median, but by 19 to 28 in copper, TiN and AuAl₂, and in an earlier test by 38 in VN."}, "notes": ["The spectrum is that of independent particles, without local fields or spin–orbit coupling. The free electrons' damping isn't calculated, but taken as 0.1 eV. The transitions between bands are smeared by 0.1 eV, and their lifetimes, which would smooth peaks and dips, are left out.", "A reflectance is a flat surface's at normal incidence, and the colour is that of its mirror reflection in daylight. They and ε are means over polarisations. The film is free-standing and has that mean ε, and the sunlight is AM1.5G. The sphere is far smaller than the wavelength, and a value for a range is a mean over photon energy. The dip is the lowest clear local minimum from 390 to 750 nm, and its place is only rough.", "The lowest plasmon is taken as the first energy at which ε₁ rises through zero with an ε₂ under 2, or under 5 if that zero is sharp. The strongest peak of energy loss can lie far higher. Over 8 eV ε₁ often grazes zero, so the plasmon can be many eV wide, and another zero could have counted. Its energy hasn't been tested against measurement."], "structure": {"cell": {"a": 4.255, "b": 5.489, "c": 7.773}, "sites": [["Sc", "4i", 0, 0, 0.3024], ["Pt", "4g", 0, 0.2618, 0], ["Ga", "2b", 0, 0.5, 0.5]], "relaxed_in": "r²SCAN", "starting_structure": "a guess, made by putting other elements into a known structure and scaling its cell"}, "values": {"unscreened_plasma_energy_of_free_electrons_eV": 4.29, "least_unscreened_plasma_energy_over_polarisations_eV": 2.44, "polarisation_of_plasmon_and_onset": "along a", "lowest_plasmon_eV": 12.84, "interband_onset_eV": null, "reflectance_percent": {"450 nm": 39, "550 nm": 40, "633 nm": 49, "650 nm": 50}, "permittivity_at_633_nm": {"ε1": 2.0, "ε2": 12}, "dip_in_reflectance": {"wavelength_nm": 410, "reflectance_percent": 38}, "interband_ε2": {"0.5 eV": 62, "0.75 eV": 30, "1 eV": 21, "1.25 eV": 15, "1.5 eV": 13, "2 eV": 12, "3 eV": 11, "5 eV": 8.5}, "colour_CIELAB": {"L*": 71, "a*": 5, "b*": 4, "C*": 7}, "sunlight_absorbed_by_an_opaque_piece_percent": 46, "daylight_through_a_10_nm_film_percent": 35, "width_of_hyperbolic_range_eV": 0.0, "absorption_of_a_small_sphere_in_water_um2_per_um3": {"400 to 700 nm": 18, "700 to 1350 nm": 7.5}, "mean_interband_ε2_from_800_to_2500_nm": 25}, "ground_state": {"method": "r²SCAN", "program": "dft", "energy_above_hull_meV_per_atom": 72, "magnetic_order": "none"}, "notes_on_the_results": {"notes": ["The free electrons' plasma energy is 4.29 eV (5.6 along a, 2.4 along b and 4.2 along c). The plasmon is given for light polarised along a, where the crystal conducts best. That polarisation's ε₁ first rises through zero at 2.25 eV, but with an ε₂ of 6.2 that is too damped to count as a plasmon. The lowest zero that is sharp, or has little loss, is the plasmon at 12.84 eV.", "Up to 8 eV, the mean ε₂ of the transitions between bands has a local peak of 16 at 4.1 eV. For light polarised along a, the ε₂ of the transitions between bands is already over 1 at 0.3 eV, the lowest energy that is looked at, so no onset is given. A clear window, in which it stays under 1 just above the plasmon, is looked for only where the plasmon lies under 5 eV.", "At 633 nm, by axis, ε is −5.1 + 7.9i along a, 10 + 18i along b and 0.75 + 11i along c. Depending on the polarisation, it reflects 56% along a, 47% along b and 43% along c, a contrast of 13 points.", "The absorption of a small sphere of it in water has no strong, clear peak between 0.5 and 5 eV, but rises to 63 μm² per μm³ by 5 eV. The sphere's plasmon needs ε₁ near −3.5 and a small ε₂.", "From 0.38 eV to 2.25 eV, ε₁ is negative for one polarisation and positive for another, and that is the widest of several such stretches. But to count as hyperbolic it has to be larger in size than ε₂ in both, and no such range is 0.05 eV wide. Within that stretch it comes nearest at 1.76 eV, where ε is −7.6 + 12i along a, 11 + 18i along b and 0.31 + 11i along c."]}, "run_times": {"this_property": ["r²SCAN single point with independent-particle optics (5 atoms, 640 k-points, 320-point k-mesh for the optics, 84 bands, k·p interpolation between the k-points): 61 s on 4 vCPUs (AMD EPYC)."]}}